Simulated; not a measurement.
{"material": "amorphous Si₆₂Ca₃₈ oxynitride with 22% N", "family": "silicate glasses and oxynitrides", "design": {"base": "Si", "second": "Ca", "second_percent": 38, "third": null, "third_percent": 0, "fourth": null, "fourth_percent": 0, "nitrogen": 22}, "nominal_atomic_percent": {"Ca": 15.45, "N": 13.05, "O": 46.29, "Si": 25.21}, "method": "One cell of this glass, which learned potentials quenched from the melt and DFT then relaxed. One cell's values scatter about the glass's. Springs kept the hot anions from pairing. So fast a quench leaves more disorder than a real glass has, and the composition may really crystallise or unmix. VASP then calculated the cells in r²SCAN+rVV10 at one k-point, without spin. A learned potential proposes how the ions follow a strain or a field, and directions in which it slides are pinned. That can leave one cell's modulus a fifth too high. The moduli are Voigt's averages, an upper bound. Neighbours are counted within 1.32 times the cation's usual distance to its three nearest anions, and their means are over the cations. The mean bond length averages each kind of bond's median. The formation energy is from the elements' crystals and molecules, with no correction. The electrons' responses are plain r²SCAN's. The spectrum is of independent electrons on a finer mesh, with the empty bands raised by HSE06's shift. Tauc's line is fitted where α is 30,000 to 200,000 per cm, and no gap is given where it ends well below the cells' lowest transitions. The index is at 633 nm, from ε∞ in a finite field, with that spectrum's dispersion.", "check_against_measurements": {"summary": "Against measurements on dense films and bulk glasses of oxides and oxynitrides, this method's mean error, and its root-mean-square error in a change, were: density 1% low and 5% (45 cases); Young's modulus 18% low and 21% (29 cases); index 1% high and 3% (34 cases); dielectric constant κ 3% low and 37% (76 cases); Tauc gap 13% low and 23% (31 cases, and 1 with no value). Over amorphous materials of all sorts, they were 1% high and 2% for 50 bond lengths, and 1% high and 13% for 53 coordination numbers. No formation energy or thermal conductivity was compared.", "properties": {"density": {"bar": "met", "least_change_taken_as_resolved": "12%"}, "Young's modulus": {"bar": "missed, with an error in a change of 21% (23% among films), against a bar of 11% and 64% for predicting no change", "least_change_taken_as_resolved": "26%"}, "refractive index": {"bar": "missed, with an error in a change of 4.1% among films, against a bar of 3.5% and 19% for predicting no change", "least_change_taken_as_resolved": "7%"}, "dielectric constant κ": {"bar": "missed, with an error in a change of 37% (45% among films), against a bar of 15% and 90% for predicting no change", "least_change_taken_as_resolved": "45%"}, "Tauc gap": {"bar": "missed, with an error in a change of 23%, against a bar of 9% and 39% for predicting no change", "least_change_taken_as_resolved": "26%"}, "mean bond length": {"bar": "missed, with an error in a change of 2.7% among films, against a bar of 2% and 22% for predicting no change", "least_change_taken_as_resolved": "4%"}, "mean coordination number": {"bar": "missed, with an error in a change of 13% (15% among films), against a bar of 10% and 69% for predicting no change", "least_change_taken_as_resolved": "17%"}}}, "atoms_in_the_cell": {"Ca": 15, "N": 12, "O": 45, "Si": 24}, "density_g_per_cm3": 2.808, "youngs_modulus_gpa": 89.036, "mean_coordination": 4.846, "mean_bond_length_angstrom": 2.03, "formation_energy_ev_per_atom": -2.743, "bulk_modulus_gpa": 58.133, "shear_modulus_gpa": 35.765, "failures": [], "structure_from_the_learned_potential": {"cubic_cell_side_angstrom": 10.868, "positions_angstrom": {"Ca": [[7.702, 3.881, 8.811], [9.625, 4.019, 5.275], [0.073, 1.343, 7.589], [7.151, 4.349, 2.645], [5.344, 7.736, 7.486], [2.052, 6.986, 8.601], [0.292, 8.302, 2.213], [10.016, 6.07, 10.866], [2.65, 2.263, 9.782], [9.327, 7.135, 7.642], [8.47, 7.937, 4.659], [5.818, 1.312, 0.417], [4.56, 6.764, 3.433], [4.838, 2.838, 4.673], [4.563, 9.003, 10.827]], "N": [[1.447, 0.082, 9.277], [7.145, 10.343, 3.114], [9.44, 9.365, 6.571], [10.031, 3.887, 10.112], [3.509, 3.665, 6.342], [7.654, 10.533, 0.306], [6.557, 9.414, 6.262], [1.284, 3.37, 8.239], [2.364, 5.167, 1.902], [8.818, 8.456, 1.955], [9.779, 1.066, 9.877], [4.098, 3.332, 0.601]], "O": [[3.409, 7.663, 1.534], [1.021, 2.674, 5.688], [7.898, 10.723, 8.309], [8.09, 0.683, 5.578], [5.996, 5.032, 10.22], [6.044, 7.677, 9.697], [5.575, 0.619, 4.852], [1.114, 10.486, 6.147], [7.176, 6.629, 3.286], [0.548, 10.789, 0.993], [0.914, 7.859, 6.434], [1.47, 6.455, 4.042], [7.762, 2.681, 0.009], [7.068, 2.222, 3.47], [3.389, 8.96, 8.71], [7.545, 6.327, 0.793], [3.904, 6.05, 7.805], [5.235, 6.173, 5.409], [0.705, 3.844, 3.659], [4.103, 0.361, 9.864], [7.492, 6.651, 6.539], [6.064, 8.318, 1.705], [1.249, 7.123, 0.146], [3.476, 5.842, 10.441], [4.782, 10.591, 1.667], [4.273, 3.727, 8.912], [9.446, 0.126, 2.569], [1.33, 5.259, 6.328], [5.027, 9.033, 3.942], [8.169, 6.087, 9.254], [3.753, 9.772, 5.867], [10.563, 5.902, 2.226], [7.403, 4.445, 4.943], [9.594, 3.701, 7.475], [9.992, 6.265, 5.396], [2.792, 1.212, 4.842], [6.035, 4.474, 7.164], [2.977, 2.869, 3.169], [3.1, 0.677, 7.483], [0.769, 1.279, 3.315], [0.041, 5.867, 8.649], [4.901, 4.521, 2.894], [10.158, 2.323, 1.384], [9.921, 9.505, 9.874], [10.774, 8.896, 4.272]], "Si": [[3.592, 3.954, 2.091], [5.673, 9.678, 2.582], [7.983, 10.24, 6.691], [8.608, 10.614, 9.805], [0.152, 10.735, 10.237], [6.603, 5.485, 5.886], [8.297, 10.081, 1.829], [0.073, 9.234, 5.813], [4.453, 4.519, 10.332], [0.71, 6.493, 5.499], [7.135, 0.817, 4.205], [2.682, 0.128, 6.015], [5.289, 9.926, 5.323], [10.718, 4.229, 8.618], [2.581, 6.502, 0.811], [9.389, 2.515, 10.791], [4.38, 4.565, 7.438], [6.886, 6.419, 10.139], [1.884, 3.741, 6.697], [7.483, 7.47, 1.958], [0.984, 5.267, 2.918], [3.033, 10.538, 8.843], [10.694, 0.969, 2.07], [1.673, 2.377, 4.112]]}}, "structure_relaxed_by_dft": {"cubic_cell_side_angstrom": 10.855, "positions_angstrom": {"Ca": [[7.699, 3.868, 8.803], [9.603, 4.001, 5.263], [0.065, 1.347, 7.578], [7.158, 4.357, 2.638], [5.328, 7.721, 7.467], [2.05, 6.972, 8.599], [0.303, 8.293, 2.21], [10.006, 6.073, 0.001], [2.647, 2.258, 9.774], [9.324, 7.132, 7.638], [8.476, 7.918, 4.648], [5.806, 1.313, 0.424], [4.564, 6.767, 3.435], [4.849, 2.842, 4.66], [4.566, 8.99, 10.812]], "N": [[1.444, 0.084, 9.263], [7.122, 10.342, 3.103], [9.433, 9.353, 6.564], [9.998, 3.888, 10.098], [3.505, 3.65, 6.326], [7.636, 10.517, 0.305], [6.554, 9.404, 6.255], [1.28, 3.357, 8.237], [2.347, 5.154, 1.887], [8.811, 8.45, 1.957], [9.768, 1.062, 9.877], [4.093, 3.327, 0.596]], "O": [[3.412, 7.654, 1.543], [1.019, 2.658, 5.689], [7.892, 10.72, 8.294], [8.085, 0.688, 5.571], [5.992, 5.023, 10.182], [6.038, 7.674, 9.676], [5.569, 0.625, 4.851], [1.115, 10.478, 6.144], [7.158, 6.629, 3.285], [0.537, 10.755, 0.995], [0.914, 7.852, 6.427], [1.467, 6.446, 4.035], [7.75, 2.674, 0.032], [7.062, 2.232, 3.469], [3.381, 8.946, 8.704], [7.525, 6.322, 0.789], [3.897, 6.035, 7.802], [5.228, 6.183, 5.414], [0.709, 3.838, 3.666], [4.103, 0.362, 9.855], [7.493, 6.657, 6.532], [6.057, 8.32, 1.703], [1.247, 7.121, 0.148], [3.477, 5.836, 10.431], [4.749, 10.585, 1.661], [4.266, 3.71, 8.892], [9.423, 0.14, 2.576], [1.341, 5.251, 6.327], [5.004, 9.031, 3.94], [8.166, 6.079, 9.237], [3.749, 9.755, 5.876], [10.536, 5.892, 2.223], [7.395, 4.451, 4.93], [9.583, 3.692, 7.461], [9.982, 6.248, 5.393], [2.801, 1.211, 4.838], [6.034, 4.471, 7.151], [2.981, 2.87, 3.167], [3.1, 0.683, 7.483], [0.78, 1.267, 3.315], [0.043, 5.861, 8.641], [4.898, 4.528, 2.881], [10.177, 2.319, 1.378], [9.902, 9.482, 9.853], [10.771, 8.887, 4.263]], "Si": [[3.586, 3.954, 2.084], [5.648, 9.679, 2.581], [7.979, 10.23, 6.68], [8.591, 10.602, 9.796], [0.149, 10.711, 10.221], [6.601, 5.489, 5.881], [8.284, 10.072, 1.825], [0.077, 9.227, 5.806], [4.45, 4.508, 10.309], [0.715, 6.48, 5.497], [7.129, 0.819, 4.197], [2.684, 0.13, 6.014], [5.284, 9.917, 5.324], [10.703, 4.221, 8.611], [2.581, 6.495, 0.813], [9.381, 2.515, 10.789], [4.374, 4.551, 7.42], [6.879, 6.411, 10.119], [1.883, 3.728, 6.694], [7.472, 7.469, 1.952], [0.977, 5.258, 2.913], [3.029, 10.526, 8.837], [10.689, 0.958, 2.075], [1.679, 2.37, 4.113]]}}, "run_times": ["melt and quench on the learned potential PET-MAD-S 1.6 (with VASP's single points, to correct its pressure), 6 runs (96 to 106 atoms): 5,236 to 7,865 s each on 4 vCPUs (AMD EPYC).", "r²SCAN+rVV10 relaxation in VASP, 6 runs (96 to 106 atoms): 223 to 555 s each on 16 vCPUs (AMD EPYC, Intel Xeon).", "r²SCAN response to a field in VASP, 4 runs (96 to 106 atoms): 896 to 1,855 s each on 16 vCPUs (AMD EPYC).", "r²SCAN+rVV10 force constants in VASP, 4 runs (96 to 106 atoms): 468 to 879 s each on 16 vCPUs (AMD EPYC, Intel Xeon).", "r²SCAN+rVV10 elastic constants in VASP, 6 runs (96 to 106 atoms): 672 to 1,406 s each on 16 vCPUs (AMD EPYC, Intel Xeon).", "HSE06 levels in VASP, 4 runs (96 to 106 atoms): 94 to 235 s each on 16 vCPUs (AMD EPYC).", "r²SCAN optical spectrum in VASP, 4 runs (96 to 106 atoms): 429 to 978 s each on 16 vCPUs (AMD EPYC, Intel Xeon).", "r²SCAN response to a field in VASP (again, by damped steps, as the Born charges had missed their sum rule) (96 atoms): 2,996 s on 16 vCPUs (AMD EPYC)."]}